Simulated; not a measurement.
{"formula": "ZnSiN2", "space_group": "Pna2_1", "property": "point defect", "of": {"defect": "Zn vacancy"}, "method": {"name": "HSE06 supercell at one k-point, with the atoms relaxed from where r²SCAN left them after a search in PBEsol, and corrected for its size, with r²SCAN's changes of energy in a larger supercell of 160 atoms", "program": "VASP 6.6.1, with our DFT code for the band gap and the permittivities, and pydefect 0.10.1 for the correction", "known_error": "This sort of defect wasn't checked systematically, but donors' levels deeper than 0.1 eV were 0.3 eV from measured ones on average, and anion vacancies' 0.5 eV; it binds localised holes less deeply than our study in r²SCAN, by up to 2 eV in the widest gaps; those tests had no larger supercell and no relaxation in the hybrid."}, "notes": ["Charges from +4 to −2 were calculated, in a supercell of 64 atoms whose images lie 9.6 Å apart. There, at one mean-value k-point, away from Γ, VASP relaxed 48 defect structures with PBEsol, and then, with r²SCAN, the best at each charge that the defect held. A relaxation stops, often at its first step in the second functional, once it is predicted to gain under 4 meV more in the first or 8 meV in the second, and that gain is counted. One that runs out of steps may have up to 50 meV left. The size correction (after Kumagai and Oba) uses a static permittivity of 9.0 to 9.8 by axis.", "Each charge's spin was chosen at a k-point that splits degenerate levels, and in PBEsol unless another came close there, so a higher one may be the true one. Only the nearest neighbours are listed, so longer bonds may be left out.", "The remaining notes are on the crystal's structure and ground state.", "The gap in r²SCAN is typically 20 to 30% too narrow, by our tests."], "caution": "Some of these results are doubtful; see the notes after them.", "structure": {"cell": {"a": 5.235, "b": 6.254, "c": 5.022}, "sites": [["Zn", "4a", 0.0836, 0.1245, 0], ["Si", "4a", 0.0727, 0.6251, 0.001], ["N", "4a", 0.0555, 0.5988, 0.3469], ["N", "4a", 0.1077, 0.1519, 0.4055]], "relaxed_in": "r²SCAN", "starting_structure": "a calculated one from the Materials Project"}, "values": {"host_band_gap_eV": 4.83, "stable_charges": [4, 1, 0, -1, -2], "further_charges_may_be_stable": true, "transition_levels": [{"charges": "+4/+1", "above_valence_band_eV": 0.09, "below_conduction_band_eV": 4.74}, {"charges": "+1/0", "above_valence_band_eV": 0.7, "below_conduction_band_eV": 4.13}, {"charges": "0/-1", "above_valence_band_eV": 1.14, "below_conduction_band_eV": 3.69}, {"charges": "-1/-2", "above_valence_band_eV": 1.58, "below_conduction_band_eV": 3.26}], "capture_of_a_carrier": {"charge_before": -1, "captures": "electron", "zero_phonon_line_eV": 3.26, "relaxation_energy_eV": 0.81, "mean_phonon_energy_meV": 83, "huang_rhys_factor": 9.7, "classical_barrier_to_nonradiative_capture_eV": 1.85, "emission_peak_if_radiative_eV": 2.45, "emission_width_at_300_K_eV": 0.64}}, "ground_state": {"method": "r²SCAN", "program": "our DFT code", "energy_above_hull_meV_per_atom": 0, "magnetic_order": "none"}, "notes_on_the_results": {"notes": ["VASP then relaxed the perfect cell and eight of the defect's structures in HSE06, on the same lattice. The perfect cell's atoms moved by up to 0.01 Å, which gained 0.01 eV, and the defect's structures were given the same moves beforehand. The valence-band top is the perfect cell's highest level, moved by r²SCAN's step from its k-point to the true top. The gap of 4.83 eV is HSE06's by our DFT code on r²SCAN's structure, less the 0.02 eV by which relaxing narrowed it at the cell's k-point.", "With r²SCAN, VASP also relaxed the states that are stable or nearly so in a larger supercell, of 160 atoms whose images lie 12.5 Å apart, and corrected them likewise. That changed their energies by +0.11 eV at +4, −0.02 eV at +1, −0.01 eV at 0, 0.00 eV at −1 and 0.00 eV at −2. HSE06 wasn't run in that cell, and its energies at those charges are given the same changes.", "As the Fermi level rises through the gap, the defect's charge goes from +4 to +1, then 0, then −1, then −2. (+4/+1) lies 0.09 eV above the valence-band top and 4.74 eV below the conduction-band bottom. It takes more than one electron at once (negative U), and there the charge +3 lies 0.32 eV higher and +2 lies 0.75 eV higher. (+1/0) lies 0.70 eV above the valence-band top and 4.13 eV below the conduction-band bottom. (0/−1) lies 1.14 eV above the valence-band top and 3.69 eV below the conduction-band bottom. (−1/−2) lies 1.58 eV above the valence-band top and 3.26 eV below the conduction-band bottom.", "Counting from the valence-band top, the study from r²SCAN's energies, in HSE06's gap of 4.85 eV on r²SCAN's structure, has (+1/0) at 0.91 eV; (0/−1) unsettled at 1.25 eV; (−1/−2) at 1.79 eV. That study's energy at a charge of −1 isn't plain r²SCAN's, whose self-interaction tends to spread a carrier. The trapped hole's energy is taken from its orbital, as calculated in the same structure without that carrier. Not all of that study's levels are settled.", "At a charge of −2, its 4 nearest N (at first 2.03 to 2.06 Å away) move about 0.1 Å outwards. At a charge of −1, with one unpaired electron and 71% of the atoms' spin on one N, its 4 nearest N (at first 2.03 to 2.06 Å away) move about 0.1 Å outwards. At a charge of 0, with two unpaired electrons and 70% of the atoms' spin on two N, its 4 nearest N (at first 2.03 to 2.06 Å away) move about 0.15 Å outwards. At a charge of +1, with three unpaired electrons and 72% of the atoms' spin on three N, its 4 nearest N (at first 2.03 to 2.06 Å away) move about 0.15 Å outwards. At a charge of +4, one N atom nearby moves 2.4 Å, into the empty site, and then has 2 N at 1.33 Å.", "At a charge of +2 it can rearrange, but the best such structure that was found misses being stable by 0.75 eV where it comes nearest: one N atom nearby moves 1.3 Å, and then has 1 N at 1.26 Å, while one other N atom moves 0.8 Å.", "The defect's own relaxation in HSE06 gained 0.09 eV at +4, 0.04 eV at +3, 0.04 eV at +2, 0.10 eV at +1, 0.14 eV at 0, 0.01 eV at −1 and 0.00 eV at −2. With self-interaction taken out, the study in r²SCAN traps a hole 1.79 eV from the valence-band top, at a charge of −1. Methods can differ by half an eV or more on such a carrier, even on one structure.", "At a charge of −1 the defect can capture an electron from the conduction-band bottom, which frees 3.26 eV. The atoms then move, by 1.2 amu^½ Å in mass-weighted distance, and give 0.81 eV to phonons, so the emission peaks at 2.45 eV. Of that relaxation, 0.20 eV is the correction for the cell's size, mostly for the ions' polarisation beyond it. The motion and its forces are only those within the cell. By the forces that set off that motion, the phonons' mean energy is 83 meV, and so the Huang–Rhys factor is 9.7. That makes the band 0.61 eV wide at half its height in the cold, and 0.64 eV at 300 K. The two states' parabolas cross 1.9 eV up, which is the classical barrier to capture without light. Any error in HSE06's gap passes into these energies. Stiff modes rule the phonons' mean energy, so the Huang–Rhys factor is a lower bound. In our one test, HSE06 put the emission of C in GaN 0.6 eV too low.", "At a charge of 0 or above, the vacancy's holes can bond the anions around it in many ways. So further starting structures brought those anions together, or moved one towards the empty site. The most promising new structures, if any, were also relaxed in r²SCAN, and count where it finds them clearly lower. A still lower one isn't ruled out. That near the valence-band top, and at so high a charge, (+4/+1) may not lie in the gap at all, given the error of the correction for the cell's size.", "The study in r²SCAN has these doubts, which the hybrid hasn't tested. With the Fermi level at the valence-band top, Si on Zn's site and a distant vacancy of Si together cost 3.8 eV less, so there this vacancy may turn into such a pair.", "HSE06 often makes so wide a gap too narrow, by a few tenths of an eV or, in the widest, by over 2 eV, so levels may lie further from one edge or both than is given, and one just inside the true gap may be missed."]}, "run_times": {"this_property": ["Our DFT code, r²SCAN single point (16 atoms, 72 k-points): 8 s on 4 vCPUs (Intel Xeon 6975P-C).", "Our DFT code, HSE06 single point with band energies (16 atoms, 36 k-points, bands at 8 k-points): 66 s on 16 vCPUs (AMD EPYC).", "Our DFT code, r²SCAN single point with band energies (16 atoms, 108 k-points, bands at 4 k-points): 10 s on 4 vCPUs (AMD EPYC).", "Our DFT code, r²SCAN DFPT Γ-point phonons, permittivity and Born charges with their ground state (16 atoms, 72 k-points, further k-points of its own for the field's response): 4 s on one H100 GPU.", "pydefect, finite-size charge corrections, 65 runs: 2 to 4 s each on 4 vCPUs, summing to 2.5 min.", "Its runs, timed or not, include those on the perfect crystal, and the semilocal search for the defect's structures."]}}